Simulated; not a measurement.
{"formula": "Rb3Pm2ErS6", "space_group": "C2/m", "property": "relaxed structure and formation energy", "method": {"name": "r²SCAN+rVV10", "program": "our DFT code"}, "notes": ["A learned potential took the relaxation's first steps, and DFT finished it. No distortion of lower symmetry was looked for, except any that an order of spins or orbitals brings, so the crystal may be unstable against one.", "The hull is built from a list of measured and predicted phases of these elements, in the same method. Most of those were relaxed by a learned potential and then loosely by DFT, which in a few left the potential's cell as it was.", "The density takes Pm's mass number as 145.", "A label such as Rb1 counts that element's sites, in the structure's order.", "The formation energy is relative to bcc Rb, double hcp Pm, hcp Er (taken without spin, though weak 5d moments would lower that metal by about 20 meV per atom in r²SCAN with 4f frozen) and orthorhombic S₈.", "Our list of phases has no other structure of this formula, so none was compared.", "Pm and Er are calculated as trivalent, with their 4f electrons held in the core, so those moments and levels are left out. Their PAW files are pslibrary's, regenerated with an added f projector that was set by agreement with VASP.", "Holding 4f in the core leaves false steps in formation energy from one lanthanide to the next. The energy above the hull mostly cancels these steps. A frozen 4f shell overstates the lanthanides' contraction. In our r²SCAN tests against measured cells, insulators' volumes were typically 2% too large with Pr or Nd and 1 to 2% too small with Dy to Tm, against 0.5% too large with Y, La or Lu.", "Promethium has no stable isotope, so this crystal is radioactive.", "The gap in r²SCAN+rVV10 is usually too narrow, but the 4f levels that are left out, above all Pr's and Tb's, can really lie inside a wide gap, and make the real one narrower still."], "values": {"formation_energy_eV_per_atom": -2.153, "energy_above_hull_meV_per_atom": 4, "band_gap_eV": 2.55, "gap_is_direct": false, "least_direct_gap_eV": 2.87, "density_g_per_cm3": 4.5, "volume_Å3_per_atom": 27.83, "magnetic_order_without_4f_moments": "none", "dimensions_of_bonding": 3, "is_polar": false, "nearest_neighbours_Å": {"Er–S": 2.75, "Pm–S": 2.83, "Rb–S": 3.29}, "neighbours": {"Rb1": "6 S (4 at 3.29 and 2 at 3.36 Å) [RbS₆ octahedron, angles 75 to 105°]", "Rb2": "6 S (2 at 3.29, 2 at 3.30 and 2 at 3.35 Å) [RbS₆ octahedron, angles 75 to 104°]", "Pm": "6 S at 2.83 Å [PmS₆ octahedron, angles 84 to 95°]", "Er": "6 S at 2.75 Å [ErS₆ octahedron, angles 87 to 93°]", "S1": "1 Er at 2.75 Å, 2 Pm at 2.83 Å and 3 Rb (2 at 3.30 and 1 at 3.36 Å)", "S2": "1 Er at 2.75 Å, 2 Pm at 2.83 Å and 3 Rb (2 at 3.29 and 1 at 3.35 Å)"}, "lowest_mixture_of_other_formulas": [{"formula": "RbPmS2", "space_group": "R-3m", "share_of_atoms": 0.667, "formation_energy_eV_per_atom": -2.145, "structure_is_by_analogy": true}, {"formula": "RbErS2", "space_group": "R-3m", "share_of_atoms": 0.333, "formation_energy_eV_per_atom": -2.182, "structure_is_from": "the Materials Project"}], "energy_above_that_mixture_meV_per_atom": 4}, "structure": {"cell": {"a": 7.115, "b": 12.322, "c": 7.979, "beta": 107.3}, "sites": [["Rb", "2a", 0, 0, 0], ["Rb", "4g", 0, 0.3316, 0], ["Pm", "4h", 0, 0.1666, 0.5], ["Er", "2d", 0, 0.5, 0.5], ["S", "4i", 0.2417, 0, 0.6967], ["S", "8j", 0.2275, 0.338, 0.6963]], "relaxed_in": "r²SCAN+rVV10", "before_relaxation": {"source": "a calculated one from the Alexandria database", "space_group": "C2/m", "cell": {"a": 7.178, "b": 12.432, "c": 8.066, "beta": 107.27}, "sites": [["Rb", "2a", 0, 0, 0], ["Rb", "4g", 0, 0.3322, 0], ["Pm", "4h", 0, 0.1666, 0.5], ["Er", "2d", 0, 0.5, 0.5], ["S", "4i", 0.2401, 0, 0.6944], ["S", "8j", 0.2271, 0.3376, 0.6941]]}}, "notes_on_the_results": {"notes": ["Through its 6 S, Pm shares edges with 3 Pm and 3 Er. Through its 6 S, Er shares edges with 6 Pm. That count leaves out Rb.", "No moments survive from a start with parallel spins.", "The band gap is indirect, from Γ to the zone-boundary point k = (0, 1, 0). The least direct gap lies at a point near k = (0.5, 0.36, −0.47). Here k is in the reciprocal axes of the conventional cell."], "on_the_method": {"known_error": "On compounds with a large volume per atom in our tests, it missed measured formation enthalpies by 0.06 eV per atom and volumes by 1.7% on average. Its competing phases and elements may have used any of our builds. Put on one zero, their energies agreed within 0.13 meV per atom in nine of ten, but about one magnetic run in fifty ended in another state."}}, "run_times": {"relaxation_and_ground_state": ["The learned potential PET-OMat, first guess at the structure, which DFT may not use (12 atoms): 13 s on 4 vCPUs (AMD EPYC).", "Our DFT code, r²SCAN+rVV10 single point (12 atoms, 30 k-points, spin-polarised): 33 s on 4 vCPUs (Intel Xeon).", "Our DFT code, r²SCAN+rVV10 single point (12 atoms, 108 k-points): 7 s on 16 vCPUs (Intel Xeon).", "Our DFT code, r²SCAN+rVV10 relaxation (12 atoms, 30 k-points, 4 steps): 9 s on 16 vCPUs (Intel Xeon).", "Our DFT code, r²SCAN+rVV10 single point with band energies, 3 runs (12 atoms, 30 k-points): from 8 s (bands at 30 k-points) to 12 s (bands at 47 k-points) on 16 vCPUs (Intel Xeon), summing to 30 s.", "Together these used 15 vCPU-minutes."]}}